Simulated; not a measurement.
{"formula": "BaFe2(SeO3)4", "space_group": "P2/c", "property": "orbital make-up of the electronic states", "method": {"name": "r²SCAN+U (U = 2.5 eV on Fe), with Löwdin's projections of the states", "program": "our DFT code", "known_error": "In our tests on eleven compounds of Cr to Ni, VASP's U, which acts on other orbitals than our DFT code's, gave the d states 1 to 9 points more of the valence edge, in one made the lowest empty state another band's, and moved the d states' centre up by up to 0.4 eV and the anion's p down by up to 0.6 in the five where those were compared, while another choice of orbitals often changes a share by 10 to 60% of itself."}, "notes": ["Our DFT code projects the states on free atoms' orbitals, made orthogonal by Löwdin's method, and our own script averages over energy, so counts and shares are approximate.", "A shell's centre is the mean energy of the middle 80% of its filled states, over all its element's atoms, and its marks are the means around their 10% and 90% points. Its count includes its share of the bonds, so a formally empty shell has one too.", "What a shell has below the lowest energy that is counted, as in the 2s bands of N, O and F, is left out, so its count can be short.", "Energies are from the valence-band top, and states are counted down to −12 eV, or −17 for Ba 5p. A shell may have gaps between its marks, so its centre is a mean and needn't be a level. Weight in a distant band can pull a mark far out, and the centre too.", "The U lowers the filled states of the shell that it acts on and raises the empty ones, so these figures depend on its size.", "The shares of the highest filled and the lowest empty state are means over any states that are degenerate with them. Those within 0.3 eV can differ, since a flatter band nearby can outweigh that state.", "The rest of the states lies in shells that aren't named, such as most elements' outer s, or in no orbital, as between the atoms. Most metals' empty p shells aren't projected on, so their neighbours' counts and shares take in part of that weight.", "The empty d shell of Ba is projected on for the shares, and not for the counts.", "The d shell of Ba is wide enough to take in part of the neighbours' states, so its weight in the filled states can be too high.", "These states are calculated without spin–orbit coupling, which would split Ba 5p and Se 4p.", "The remaining notes are on the crystal's structure and ground state.", "In our tests on oxides, the gap in r²SCAN with a U missed measured ones by 0.5 eV on average, and was about as often too wide as too narrow.", "r²SCAN+U can choose the wrong magnetic order, or give one to a crystal that really has none."], "values": {"filled_shells": {"Ba 5p": {"electrons_per_atom": 6.0, "centre_eV": -10.65, "lower_mark_eV": -11.3, "upper_mark_eV": -9.8}, "Fe 3d": {"electrons_per_atom": 5.6, "centre_eV": -5.78, "lower_mark_eV": -7.2, "upper_mark_eV": -1.9}, "Se 4p": {"electrons_per_atom": 2.1, "centre_eV": -4.83, "lower_mark_eV": -6.8, "upper_mark_eV": -1.2}, "O 2p": {"electrons_per_atom": 5.0, "centre_eV": -2.75, "lower_mark_eV": -6.6, "upper_mark_eV": -0.7}}, "shares_within_0.3_eV_of_the_valence_band_top_percent": {"O 2p": 75, "Se 4p": 9, "Fe 3d": 7, "Ba 5d": 1, "the rest": 9}, "shares_within_0.3_eV_of_the_conduction_band_bottom_percent": {"Fe 3d": 89, "O 2p": 7, "Se 4p": 3, "the rest": 1}, "shares_of_the_highest_filled_state_percent": {"O 2p": 71, "Se 4p": 10, "Fe 3d": 7, "Ba 5d": 1, "the rest": 11}, "shares_of_the_lowest_empty_state_percent": {"Fe 3d": 89, "O 2p": 5, "Se 4p": 4, "the rest": 2}}, "structure": {"cell": {"a": 10.147, "b": 5.262, "c": 13.892, "beta": 130.37}, "sites": [["Ba", "2e", 0, 0.4333, 0.25], ["Fe", "2a", 0, 0, 0], ["Fe", "2b", 0.5, 0.5, 0], ["Se", "4g", 0.2529, 0.4946, 0.095], ["Se", "4g", 0.342, 0.0075, 0.8179], ["O", "4g", 0.0907, 0.3124, 0.9689], ["O", "4g", 0.1382, 0.0784, 0.1852], ["O", "4g", 0.1857, 0.2112, 0.5281], ["O", "4g", 0.2962, 0.2881, 0.852], ["O", "4g", 0.3501, 0.1938, 0.4178], ["O", "4g", 0.4214, 0.4481, 0.099]], "relaxed_in": "r²SCAN+U (U = 2.5 eV on Fe)", "starting_structure": "a measured one from the Crystallography Open Database"}, "ground_state": {"method": "r²SCAN+U", "program": "our DFT code", "energy_above_hull_meV_per_atom": 0, "magnetic_order": "antiferromagnetic"}, "notes_on_the_results": {"notes": ["The highest energy at which Ba 5p holds most of the states is −10.14 eV, and the next band begins 2.80 eV above that."]}, "run_times": {"this_property": ["Our DFT code, r²SCAN+U single point with density of states, 2 runs (76 atoms, 3×3×3 k-mesh, 7×7×7 k-mesh for the density of states, spin-polarised): 12 to 13 min each on 16 vCPUs (AMD EPYC).", "Of these, the runs added for the analysis of the shells (methods run: r²SCAN+U) used 3.2 vCPU-hours.", "Of these, the runs added for the analysis of the band edges (methods run: r²SCAN+U) used 3.5 vCPU-hours.", "A calculation may also rest on runs that weren't added for it."]}}